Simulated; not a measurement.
{"series": "Responses to fields and strains: HfO2 with n Si on cation sites, in a cell of 32 formula units, with the dopants filling adjacent cation planes in turn, normal to the polar phase's c axis, stress-free", "what_changes": "the number n", "about": "These values are gathered from the members' own records, and the series may have further members that aren't given here. A pair of members is compared in the methods that have both. The methods disagree on it if two put it in opposite orders, each by more than any stated margin, and it's otherwise too close to tell if one is within that margin. Signs are counted likewise. A percentage is null where the mean size is within the margin. Agreement between methods doesn't show that they're right.", "quantities": [{"quantity": "the polar phase's mean static permittivity", "methods_and_checks": ["DFT, for one domain at 0 K, from structures that the learned potential PET-MAD proposed. Each functional has its own relaxations. Against measurements, the static permittivity of stress-free cells in r²SCAN+rVV10 had errors of −31 to +145% (8 values) in HfO2 and its alloys and −11 to +27% (6 values) in ZrO2 and its alloys."], "members": [{"member": "n = 0 (Hf32O64)", "r²SCAN+rVV10": 20.9, "r²SCAN": 21.6, "PBEsol": 22.3, "LDA": 21.1, "HSE06": 20.8}, {"member": "n = 2 (Hf30Si2O64)", "r²SCAN+rVV10": 21.8, "r²SCAN": 22.7, "PBEsol": 23.0, "LDA": 21.8, "HSE06": 22.2}, {"member": "n = 4 (Hf28Si4O64)", "note": "No value in r²SCAN+rVV10. It relaxed to a structure nearer to the tetragonal phase."}], "agreement": {"margin": 0.2, "all methods": {"on_each_member's_sign": {"agree": 2, "disagree": 0}, "on_each_pair's_order": {"agree": 1, "disagree": 0}}, "r²SCAN against r²SCAN+rVV10": {"on_each_member's_sign": {"agree": 2, "disagree": 0}, "on_each_pair's_order": {"agree": 1, "disagree": 0}, "mean_difference": 0.8, "mean_absolute_difference_as_percent_of_the_mean_size": 3.7, "mean_absolute_difference_in_changes_between_members_as_percent_of_their_mean_size": 22.2}, "PBEsol against r²SCAN+rVV10": {"on_each_member's_sign": {"agree": 2, "disagree": 0}, "on_each_pair's_order": {"agree": 1, "disagree": 0}, "mean_difference": 1.3, "mean_absolute_difference_as_percent_of_the_mean_size": 6.1, "mean_absolute_difference_in_changes_between_members_as_percent_of_their_mean_size": 22.2}, "LDA against r²SCAN+rVV10": {"on_each_member's_sign": {"agree": 2, "disagree": 0}, "on_each_pair's_order": {"agree": 1, "disagree": 0}, "mean_difference": 0.1, "mean_absolute_difference_as_percent_of_the_mean_size": 0.5, "mean_absolute_difference_in_changes_between_members_as_percent_of_their_mean_size": 22.2}, "HSE06 against r²SCAN+rVV10": {"on_each_member's_sign": {"agree": 2, "disagree": 0}, "on_each_pair's_order": {"agree": 1, "disagree": 0}, "mean_difference": 0.15, "mean_absolute_difference_as_percent_of_the_mean_size": 1.2, "mean_absolute_difference_in_changes_between_members_as_percent_of_their_mean_size": 55.6}}}, {"quantity": "the polar phase's e33, in C/m²", "methods_and_checks": ["DFT, for one domain at 0 K, from structures that the learned potential PET-MAD proposed. Each functional has its own relaxations. Signs are for an axis along the polarisation, as counted from the fluorite structure. This quantity wasn't checked against measurements in HfO2 or ZrO2."], "members": [{"member": "n = 0 (Hf32O64)", "r²SCAN+rVV10": -1.4, "r²SCAN": -1.27, "PBEsol": -1.34, "LDA": -1.47, "HSE06": -1.3}, {"member": "n = 2 (Hf30Si2O64)", "r²SCAN+rVV10": -1.36, "r²SCAN": -1.39, "PBEsol": -1.29, "LDA": -1.36, "HSE06": -1.51}, {"member": "n = 4 (Hf28Si4O64)", "note": "No value in r²SCAN+rVV10. It relaxed to a structure nearer to the tetragonal phase."}], "agreement": {"margin": 0.015, "all methods": {"on_each_member's_sign": {"agree": 2, "disagree": 0}, "on_each_pair's_order": {"agree": 0, "disagree": 1}}, "r²SCAN against r²SCAN+rVV10": {"on_each_member's_sign": {"agree": 2, "disagree": 0}, "on_each_pair's_order": {"agree": 0, "disagree": 1}, "mean_difference": 0.05, "mean_absolute_difference_as_percent_of_the_mean_size": 5.8, "mean_absolute_difference_in_changes_between_members_as_percent_of_their_mean_size": 400.0}, "PBEsol against r²SCAN+rVV10": {"on_each_member's_sign": {"agree": 2, "disagree": 0}, "on_each_pair's_order": {"agree": 1, "disagree": 0}, "mean_difference": 0.065, "mean_absolute_difference_as_percent_of_the_mean_size": 4.7, "mean_absolute_difference_in_changes_between_members_as_percent_of_their_mean_size": 25.0}, "LDA against r²SCAN+rVV10": {"on_each_member's_sign": {"agree": 2, "disagree": 0}, "on_each_pair's_order": {"agree": 1, "disagree": 0}, "mean_difference": -0.035, "mean_absolute_difference_as_percent_of_the_mean_size": 2.5, "mean_absolute_difference_in_changes_between_members_as_percent_of_their_mean_size": 175.0}, "HSE06 against r²SCAN+rVV10": {"on_each_member's_sign": {"agree": 2, "disagree": 0}, "on_each_pair's_order": {"agree": 0, "disagree": 1}, "mean_difference": -0.025, "mean_absolute_difference_as_percent_of_the_mean_size": 9.1, "mean_absolute_difference_in_changes_between_members_as_percent_of_their_mean_size": 625.0}}}, {"quantity": "the polar phase's d33 with its plane clamped, in pm/V", "methods_and_checks": ["DFT, for one domain at 0 K, from structures that the learned potential PET-MAD proposed. Each functional has its own relaxations. Signs are for an axis along the polarisation, as counted from the fluorite structure. This quantity wasn't checked against measurements in HfO2 or ZrO2."], "members": [{"member": "n = 0 (Hf32O64)", "r²SCAN+rVV10": -3.42, "r²SCAN": -3.1, "PBEsol": -3.42, "LDA": -3.64, "HSE06": -3.11}, {"member": "n = 2 (Hf30Si2O64)", "note": "Its own record lists a doubt. The polar phase's softest strain has a modulus of 57 GPa in r²SCAN+rVV10, 45 GPa in r²SCAN, 53 GPa in PBEsol, 65 GPa in LDA and 38 GPa in HSE06, so the constants d that involve it are uncertain.", "r²SCAN+rVV10": -3.46, "r²SCAN": -3.58, "PBEsol": -3.46, "LDA": -3.43, "HSE06": -3.92}, {"member": "n = 4 (Hf28Si4O64)", "note": "No value in r²SCAN+rVV10. It relaxed to a structure nearer to the tetragonal phase."}], "agreement": {"margin": 0.05, "all methods": {"on_each_member's_sign": {"agree": 2, "disagree": 0}, "on_each_pair's_order": {"agree": 0, "disagree": 1}}, "r²SCAN against r²SCAN+rVV10": {"on_each_member's_sign": {"agree": 2, "disagree": 0}, "on_each_pair's_order": {"agree": 0, "disagree": 0, "too_close_to_tell": 1}, "mean_difference": 0.1, "mean_absolute_difference_as_percent_of_the_mean_size": 6.4, "mean_absolute_difference_in_changes_between_members_as_percent_of_their_mean_size": null}, "PBEsol against r²SCAN+rVV10": {"on_each_member's_sign": {"agree": 2, "disagree": 0}, "on_each_pair's_order": {"agree": 0, "disagree": 0, "too_close_to_tell": 1}, "mean_difference": 0.0, "mean_absolute_difference_as_percent_of_the_mean_size": 0.0, "mean_absolute_difference_in_changes_between_members_as_percent_of_their_mean_size": null}, "LDA against r²SCAN+rVV10": {"on_each_member's_sign": {"agree": 2, "disagree": 0}, "on_each_pair's_order": {"agree": 0, "disagree": 0, "too_close_to_tell": 1}, "mean_difference": -0.095, "mean_absolute_difference_as_percent_of_the_mean_size": 3.6, "mean_absolute_difference_in_changes_between_members_as_percent_of_their_mean_size": null}, "HSE06 against r²SCAN+rVV10": {"on_each_member's_sign": {"agree": 2, "disagree": 0}, "on_each_pair's_order": {"agree": 0, "disagree": 0, "too_close_to_tell": 1}, "mean_difference": -0.075, "mean_absolute_difference_as_percent_of_the_mean_size": 11.2, "mean_absolute_difference_in_changes_between_members_as_percent_of_their_mean_size": null}}}, {"quantity": "the tetragonal phase's mean static permittivity", "methods_and_checks": ["DFT, for one domain at 0 K, from structures that the learned potential PET-MAD proposed. Each functional has its own relaxations. Against measurements, the static permittivity of stress-free cells in r²SCAN+rVV10 had errors of −31 to +145% (8 values) in HfO2 and its alloys and −11 to +27% (6 values) in ZrO2 and its alloys."], "members": [{"member": "n = 0 (Hf32O64)", "r²SCAN+rVV10": 79.6, "r²SCAN": 122.1, "PBEsol": 85.4, "LDA": 56.2, "HSE06": 81.3}, {"member": "n = 2 (Hf30Si2O64)", "note": "In every method the tetragonal cell has distorted with the cell's own period, and only 53 to 60% of the Hf and Zr that could have eight bonds keep them. That can halve its permittivity. In r²SCAN+rVV10 the tetragonal cell would deform if it were wholly free, so its permittivity is only that of a held cell. The other methods weren't tested for that. The tetragonal phase's ions don't respond linearly to fields of ±1 MV/cm in r²SCAN+rVV10, so its linear values may hold only for much smaller ones.", "PBEsol": 38.2, "LDA": 40.6, "HSE06": 33.2}, {"member": "n = 4 (Hf28Si4O64)", "note": "In every method the tetragonal cell has distorted with the cell's own period, and only 50 to 64% of the Hf and Zr that could have eight bonds keep them. That can halve its permittivity. The tetragonal phase's atoms moved further after its cell was relaxed, which leaves a stress of 0.5 GPa in LDA.", "r²SCAN+rVV10": 27.5, "r²SCAN": 27.4, "PBEsol": 29.2, "LDA": 30.9, "HSE06": 25.8}]}, {"quantity": "the monoclinic phase's mean static permittivity", "methods_and_checks": ["DFT, for one domain at 0 K, from structures that the learned potential PET-MAD proposed. Each functional has its own relaxations. Against measurements, the static permittivity of stress-free cells in r²SCAN+rVV10 had errors of −31 to +145% (8 values) in HfO2 and its alloys and −11 to +27% (6 values) in ZrO2 and its alloys."], "members": [{"member": "n = 0 (Hf32O64)", "r²SCAN+rVV10": 17.3, "r²SCAN": 17.6, "PBEsol": 18.2, "LDA": 17.5, "HSE06": 17.0}, {"member": "n = 2 (Hf30Si2O64)", "r²SCAN+rVV10": 17.0, "r²SCAN": 17.2, "PBEsol": 18.8, "LDA": 17.7, "HSE06": 16.7}, {"member": "n = 4 (Hf28Si4O64)", "note": "No value in r²SCAN+rVV10. It relaxed to a structure nearer to the tetragonal phase."}], "agreement": {"margin": 0.2, "all methods": {"on_each_member's_sign": {"agree": 2, "disagree": 0}, "on_each_pair's_order": {"agree": 0, "disagree": 1}}, "r²SCAN against r²SCAN+rVV10": {"on_each_member's_sign": {"agree": 2, "disagree": 0}, "on_each_pair's_order": {"agree": 1, "disagree": 0}, "mean_difference": 0.25, "mean_absolute_difference_as_percent_of_the_mean_size": 1.5, "mean_absolute_difference_in_changes_between_members_as_percent_of_their_mean_size": 33.3}, "PBEsol against r²SCAN+rVV10": {"on_each_member's_sign": {"agree": 2, "disagree": 0}, "on_each_pair's_order": {"agree": 0, "disagree": 1}, "mean_difference": 1.35, "mean_absolute_difference_as_percent_of_the_mean_size": 7.9, "mean_absolute_difference_in_changes_between_members_as_percent_of_their_mean_size": 300.0}, "LDA against r²SCAN+rVV10": {"on_each_member's_sign": {"agree": 2, "disagree": 0}, "on_each_pair's_order": {"agree": 0, "disagree": 0, "too_close_to_tell": 1}, "mean_difference": 0.45, "mean_absolute_difference_as_percent_of_the_mean_size": 2.6, "mean_absolute_difference_in_changes_between_members_as_percent_of_their_mean_size": 166.7}, "HSE06 against r²SCAN+rVV10": {"on_each_member's_sign": {"agree": 2, "disagree": 0}, "on_each_pair's_order": {"agree": 1, "disagree": 0}, "mean_difference": -0.3, "mean_absolute_difference_as_percent_of_the_mean_size": 1.7, "mean_absolute_difference_in_changes_between_members_as_percent_of_their_mean_size": 0.0}}}]}